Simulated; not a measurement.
{"formula": "HgBeS2", "space_group": "Pna2_1", "property": "Raman spectrum", "method": {"name": "harmonic modes at Γ, from force constants, Born charges and Raman tensors by perturbation theory in r²SCAN, with Placzek's formula for a powder's areas at 532 nm and 300 K, off resonance", "program": "The DFT code, with our own scripts for the modes, their symmetries and their areas", "known_error": "In our tests on 40 insulators, half of 110 measured Raman lines were met within 1.4%, and nine in ten within 7%; the line of largest area was the one that is measured strongest in 8 of 10 crystals (whose spectra we took from memory), and no efficiency was set against a measured one."}, "notes": ["Strongest means of largest area. Widths aren't calculated, and a narrow line may stand taller.", "Only a few kinds of bond are examined in naming a mode's motion, so it may also stretch others.", "Stability away from Γ wasn't calculated.", "The values leave out spin–orbit coupling.", "The remaining notes are on the crystal's structure and ground state.", "The gap in r²SCAN is typically 20 to 30% too narrow, by our tests."], "caution": "Some of these results are doubtful; see the notes after them.", "values": {"lines_allowed_by_symmetry": 45, "strongest_line_cm-1": 293, "strongest_line_percent_of_area": 54, "strongest_line_efficiency_1e-9_per_cm_per_sr": 1800, "total_efficiency_1e-9_per_cm_per_sr": 3400, "lines": [{"frequency_cm-1": 36, "symmetry": "A1", "area_percent_of_strongest": null, "kinetic_energy_and_motion": "Hg 95%"}, {"frequency_cm-1": 37, "symmetry": "A2", "area_percent_of_strongest": null, "kinetic_energy_and_motion": "Hg 94%"}, {"frequency_cm-1": 42, "symmetry": "B1", "area_percent_of_strongest": null, "kinetic_energy_and_motion": "Hg 90%"}, {"frequency_cm-1": 44, "symmetry": "A1", "area_percent_of_strongest": null, "kinetic_energy_and_motion": "Hg 93%"}, {"frequency_cm-1": 50, "symmetry": "A2", "area_percent_of_strongest": "<1", "kinetic_energy_and_motion": "Hg 93%"}, {"frequency_cm-1": 53, "symmetry": "B2", "area_percent_of_strongest": 3, "kinetic_energy_and_motion": "Hg 93%"}, {"frequency_cm-1": 60, "symmetry": "B2", "area_percent_of_strongest": "<1", "kinetic_energy_and_motion": "Hg 96%"}, {"frequency_cm-1": 62, "symmetry": "B1", "area_percent_of_strongest": 1, "kinetic_energy_and_motion": "Hg 92%"}, {"frequency_cm-1": 62, "symmetry": "A2", "area_percent_of_strongest": 1, "kinetic_energy_and_motion": "Hg 94%"}, {"frequency_cm-1": 102, "symmetry": "B1", "area_percent_of_strongest": 8, "kinetic_energy_and_motion": "S 61%, Hg 26%"}, {"frequency_cm-1": 123, "symmetry": "A1", "area_percent_of_strongest": 13, "kinetic_energy_and_motion": "S 63%, Hg 24%"}, {"frequency_cm-1": 131, "symmetry": "B2", "area_percent_of_strongest": 6, "kinetic_energy_and_motion": "S 62%, Hg 27%"}, {"frequency_cm-1": 172, "symmetry": "A1", "area_percent_of_strongest": 7, "kinetic_energy_and_motion": "S 80%, Be 16%"}, {"frequency_cm-1": 192, "symmetry": "A2", "area_percent_of_strongest": "<1", "kinetic_energy_and_motion": "S 80%, Be 19%"}, {"frequency_cm-1": 204, "symmetry": "A2", "area_percent_of_strongest": 2, "kinetic_energy_and_motion": "S 83%"}, {"frequency_cm-1": 206, "symmetry": "B1", "area_percent_of_strongest": "<1", "kinetic_energy_and_motion": "S 82%"}, {"frequency_cm-1": 234, "symmetry": "A1", "area_percent_of_strongest": 5, "kinetic_energy_and_motion": "S 94%"}, {"frequency_cm-1": 237, "symmetry": "B2", "area_percent_of_strongest": "<1", "kinetic_energy_and_motion": "S 91%"}, {"frequency_cm-1": 241, "symmetry": "A2", "area_percent_of_strongest": "<1", "kinetic_energy_and_motion": "S 97%"}, {"frequency_cm-1": 250, "symmetry": "B1", "area_percent_of_strongest": "<1", "kinetic_energy_and_motion": "S 94%"}, {"frequency_cm-1": 259, "symmetry": "B1", "area_percent_of_strongest": 2, "kinetic_energy_and_motion": "S 90%"}, {"frequency_cm-1": 262, "symmetry": "A1", "area_percent_of_strongest": 2, "kinetic_energy_and_motion": "S 90%"}, {"frequency_cm-1": 276, "symmetry": "B2", "area_percent_of_strongest": "<1", "kinetic_energy_and_motion": "S 99%"}, {"frequency_cm-1": 276, "symmetry": "A2", "area_percent_of_strongest": "<1", "kinetic_energy_and_motion": "S 96%"}, {"frequency_cm-1": 289, "symmetry": "B1", "area_percent_of_strongest": 4, "kinetic_energy_and_motion": "S 93%"}, {"frequency_cm-1": 293, "symmetry": "A1", "area_percent_of_strongest": 100, "kinetic_energy_and_motion": "S 99%"}, {"frequency_cm-1": 294, "symmetry": "A1", "area_percent_of_strongest": 13, "kinetic_energy_and_motion": "S 91%"}, {"frequency_cm-1": 296, "symmetry": "A2", "area_percent_of_strongest": 2, "kinetic_energy_and_motion": "S 93%"}, {"frequency_cm-1": 297, "symmetry": "B2", "area_percent_of_strongest": 4, "kinetic_energy_and_motion": "S 91%"}, {"frequency_cm-1": 301, "symmetry": "B2", "area_percent_of_strongest": "<1", "kinetic_energy_and_motion": "S 93%"}, {"frequency_cm-1": 306, "symmetry": "A2", "area_percent_of_strongest": "<1", "kinetic_energy_and_motion": "S 94%"}, {"frequency_cm-1": 336, "symmetry": "B1", "area_percent_of_strongest": "<1", "kinetic_energy_and_motion": "S 97%"}, {"frequency_cm-1": 337, "symmetry": "B2", "area_percent_of_strongest": "<1", "kinetic_energy_and_motion": "S 98%"}, {"frequency_cm-1": 463, "symmetry": "B2", "area_percent_of_strongest": "<1", "kinetic_energy_and_motion": "Be 86%; stretches Be–S"}, {"frequency_cm-1": 484, "symmetry": "B1", "area_percent_of_strongest": "<1", "kinetic_energy_and_motion": "Be 78%, S 22%; stretches Be–S"}, {"frequency_cm-1": 487, "symmetry": "A1", "area_percent_of_strongest": 2, "kinetic_energy_and_motion": "Be 88%; stretches Be–S"}, {"frequency_cm-1": 489, "symmetry": "A2", "area_percent_of_strongest": 1, "kinetic_energy_and_motion": "Be 88%; stretches Be–S"}, {"frequency_cm-1": 498, "symmetry": "A1", "area_percent_of_strongest": "<1", "kinetic_energy_and_motion": "Be 81%, S 19%; stretches Be–S"}, {"frequency_cm-1": 499, "symmetry": "B2", "area_percent_of_strongest": "<1", "kinetic_energy_and_motion": "Be 92%; stretches Be–S"}, {"frequency_cm-1": 503, "symmetry": "B1", "area_percent_of_strongest": "<1", "kinetic_energy_and_motion": "Be 89%; stretches Be–S"}, {"frequency_cm-1": 506, "symmetry": "A2", "area_percent_of_strongest": "<1", "kinetic_energy_and_motion": "Be 80%, S 20%; stretches Be–S"}, {"frequency_cm-1": 507, "symmetry": "A1", "area_percent_of_strongest": "<1", "kinetic_energy_and_motion": "Be 83%, S 17%; stretches Be–S"}, {"frequency_cm-1": 535, "symmetry": "A2", "area_percent_of_strongest": 3, "kinetic_energy_and_motion": "Be 91%; stretches Be–S"}, {"frequency_cm-1": 538, "symmetry": "B2", "area_percent_of_strongest": "<1", "kinetic_energy_and_motion": "Be 89%; stretches Be–S"}, {"frequency_cm-1": 553, "symmetry": "B1", "area_percent_of_strongest": "<1", "kinetic_energy_and_motion": "Be 89%; stretches Be–S"}], "optical_modes_by_where_symmetry_allows_them": {"Raman": "12A2", "Raman and infrared": "11A1 + 11B1 + 11B2"}, "mean_electronic_permittivity": 6.55}, "structure": {"cell": {"a": 6.446, "b": 7.65, "c": 6.249}, "sites": [["Hg", "4a", 0.0867, 0.1249, 0], ["Be", "4a", 0.0701, 0.6254, 0.0065], ["S", "4a", 0.0507, 0.5936, 0.6683], ["S", "4a", 0.1122, 0.1553, 0.5956]], "relaxed_in": "r²SCAN", "starting_structure": "a calculated one from the Alexandria database"}, "ground_state": {"method": "r²SCAN", "program": "dft", "energy_above_hull_meV_per_atom": 44, "magnetic_order": "none"}, "notes_on_the_results": {"notes": ["Its lines under 50 cm⁻¹ aren't counted among the strongest, in the shares or in the efficiencies. They lie close to the laser's own line, and their areas go nearly as the inverse square of an unsure frequency. As calculated, and in percent of the strongest line above 50 cm⁻¹, those areas are 40 at 36, 8 at 37, 2 at 42 and 12 at 44 cm⁻¹.", "In the vibration at 293 cm⁻¹, with the largest move of an atom taken as 0.1 Å, the first-order changes of length include +0.03 to +0.05 Å for Be–S (2.11 to 2.13 Å long, and changing most at 2.12) and −0.07 to −0.03 Å for Hg–S (2.54 to 2.57 Å long, and changing most at 2.54).", "For the three strongest lines above 50 cm⁻¹, the sites with at least 15% of the kinetic energy are: S2 (62%) and S1 (38%) in the A1 line at 293 cm⁻¹; S2 (49%) and S1 (42%) in the A1 line at 294 cm⁻¹; S1 (45%), Hg (24%) and S2 (18%) in the A1 line at 123 cm⁻¹. An element's sites are numbered in the structure's order.", "With a least direct gap of only 1.97 eV in r²SCAN, the Raman strengths are rough, and in our test a gap of 1.2 eV gave ZnO the wrong strongest line. They grow fast as a gap narrows, so any error in the gap shows in them, and a laser of 2.33 eV that is near the real gap, or above it, gives other strengths, by resonance.", "Polar modes are given at their transverse frequencies, with only the Raman area that is scattered within about 15 cm⁻¹ of those. Their longitudinal and oblique waves scatter at other frequencies, up to 581 cm⁻¹, and are left out of the lines, the total and the shares."]}, "run_times": {"this_property": ["r²SCAN DFPT Γ-point phonons, permittivity and Born charges with their ground state (16 atoms, 54 k-points, further k-points of its own for the field's response): 54 s on 16 vCPUs (AMD EPYC).", "r²SCAN DFPT Raman tensors and χ⁽²⁾ with their ground state (16 atoms, 48 k-points, 150-point k-mesh for the density and further k-points of its own for the field's response): 6.9 min on 16 vCPUs (AMD EPYC).", "Together these used 2.1 vCPU-hours."]}}